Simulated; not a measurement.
{"material": "amorphous SiO₂/largely crystalline HfO₂ with an oxide layer of Gd", "family": "dipole layers between amorphous silica and largely crystalline hafnia", "design": {"dopant": "Gd", "codopant": null, "share": 50}, "added_cations_1e14_per_cm2": {"Gd": 7.26}, "method": "Learned potentials made this structure. NEP89 quenched the two films, and PET-MAD relaxed them, and then, with every mass set to 25 u, melted the middle of the stack at 5000 K, held it at 3200 K for 4.5 ps, cooled it to 1400 K in 9 ps and then to 100 K, and relaxed it. r²SCAN in VASP at 420 eV (PAW, Γ point, dipole correction) then relaxed it for up to 12 steps, towards 0.12 eV/Å. Atoms tagged 0 stayed where the potentials put them, and those tagged 2 moved as one body. A threshold shift is the vacuum step of a blank, which is the same stack with a layer of HfO₂, less this stack's. The learned potential is poor for open 4f shells, so it melted Y in place of Gd, and only the DFT relaxation tells the two apart. There Gd is trivalent, with its 4f electrons held in the core, so their levels are left out of the gap. Our DFT code has no PAW file of Eu, Gd or Yb with 4f in the core, so VASP calculated these cells. The undoped ones are our DFT code's.", "check_against_measurements": "This method missed its check: for six elements, differences between mean shifts were 0.32 V off, where 0.25 was allowed and predicting no change gives 0.44. That supports a large change's direction, and not its size. The other quantities are unchecked. Measured with Gd alone, in other stacks: about −0.35 V from a cap of unknown dose, though +0.11 V without the gate's silicon overlayer (Caraveo-Frescas et al., Applied Physics Letters, 2012).", "limits": "There is no silicon channel, gate metal or fixed charge, and the layer was put at the interface by hand. The potentials have no explicit long-range electrostatics. PET-MAD's energies favour large dipoles more than r²SCAN's do, so it probably exaggerates differences between layers. The slab's free faces can set its gap. The melt's height is fixed by an assumed volume for each oxide, which the added thickness mostly repeats.", "note": "This is one small glass. Its step scatters from glass to glass by 0.6 to 1.2 V, depending on the layer, so only the mean of many is a prediction. A state's shares are of its weight inside VASP's PAW spheres, and another division would give other shares.", "zero_of_the_shifts": "The blank only adds HfO₂ to HfO₂, which should shift nothing, yet its vacuum step lies 0.26 ± 0.05 V from that of the stack with no layer, for an unknown cause. So the zero of these shifts is unsure by about that much, and those from the blank were mostly more negative than the measured ones.", "threshold_shift_of_all_cells_V": {"mean": -0.396, "standard_error": 0.07, "cells": 127, "mean_from_the_stack_with_no_layer": -0.132}, "r2SCAN": {"vacuum_step_hafnia_less_silica_eV": -2.009, "slab_gap_eV": 4.035, "highest_filled_state_shares": {"Si": 0.01, "O": 0.95, "Hf": 0.0, "Gd": 0.04}, "lowest_empty_state_shares": {"Si": 0.0, "O": 0.15, "Hf": 0.85, "Gd": 0.0}, "threshold_shift_V": 0.096, "largest_force_left_eV_per_angstrom": 0.192, "dopants": {"Gd": {"effective_coordination_number": 5.4, "oxygen_bond_angstrom": 2.285, "share_of_its_oxygens_on_Si": 0.61, "share_of_its_oxygens_on_Hf": 0.39}}, "Si_O_Si_bridges": 39, "oxygens_on_one_Si": 18, "O_O_bonds": 0}, "structure_from_the_learned_potentials": {"cell_angstrom": [10.5, 10.5, 29.0], "elements": "Si Si O O O O Si Si O Si Si Si O O Si O O O O O Si Si Si O Si Si O O Si Si O Si O O O O O Si Si O O O O O O O O O O O Si O Si O O O Si O O O Si O O O O O O O O Si Si O O O O O O O O Hf Hf O Hf Hf O O Hf O O Hf Hf O O O Hf O O O O O O O Hf O O Hf Hf Hf Hf O O Hf Hf O O O Hf Hf O O O O O O Hf O O Hf Hf O O O O Hf O O Hf O O O Hf O Hf O O Gd O Gd O O Gd O Gd O O O Gd Gd Gd O O O Gd O", "tags": "01010001011101111101010101100000111011110001101110110101101000011001101012222211222222211221121212121111111222211221222111212212121221111122111111111111111111111111", "positions_angstrom": [[0.085, 1.847, 6.147], [1.633, 6.854, 9.975], [5.733, 1.923, 8.809], [1.489, 3.006, 11.172], [9.48, 2.924, 5.515], [9.494, 8.159, 6.087], [8.336, 3.964, 6.142], [1.165, 10.06, 14.47], [6.788, 7.422, 5.857], [2.77, 3.997, 10.88], [6.877, 1.599, 9.91], [2.958, 8.354, 12.487], [6.843, 3.628, 5.568], [5.424, 6.338, 11.742], [5.286, 7.743, 10.984], [2.106, 5.335, 10.18], [6.427, 9.971, 15.589], [9.442, 2.696, 12.025], [8.656, 5.58, 6.038], [4.678, 1.541, 15.716], [0.212, 9.227, 6.438], [0.012, 3.638, 11.264], [4.4, 2.756, 8.414], [7.642, 4.486, 12.921], [8.275, 7.118, 6.518], [9.653, 8.207, 8.883], [10.171, 9.569, 14.097], [4.267, 8.167, 5.075], [3.259, 9.254, 5.826], [3.869, 7.798, 8.194], [1.657, 8.867, 5.714], [5.261, 3.991, 5.829], [7.749, 2.12, 13.87], [6.897, 8.097, 10.959], [1.403, 9.089, 15.786], [4.216, 2.88, 5.204], [4.347, 8.824, 11.764], [4.635, 3.194, 15.847], [5.185, 0.149, 16.325], [3.674, 3.289, 9.728], [1.594, 2.156, 5.598], [10.28, 0.24, 5.951], [2.362, 7.375, 8.622], [4.832, 7.82, 9.459], [8.019, 9.726, 12.539], [8.092, 7.309, 8.139], [8.372, 1.616, 9.271], [5.061, 3.495, 17.422], [6.888, 2.538, 11.244], [3.715, 9.208, 7.396], [7.888, 2.94, 12.482], [8.994, 9.192, 9.983], [5.203, 6.975, 5.754], [5.331, 0.509, 17.99], [8.313, 3.641, 7.723], [3.136, 3.634, 15.465], [7.734, 9.512, 10.996], [0.012, 2.103, 7.748], [0.028, 7.048, 9.616], [4.516, 6.73, 7.194], [3.172, 1.799, 5.875], [5.078, 5.465, 5.129], [3.427, 1.845, 7.486], [0.172, 5.064, 12.104], [9.915, 3.759, 9.75], [3.462, 0.288, 5.318], [4.916, 3.97, 7.441], [1.992, 7.724, 11.318], [6.698, 0.061, 10.347], [9.313, 2.744, 8.616], [0.101, 5.541, 13.683], [0.502, 9.185, 8.056], [7.911, 7.614, 18.377], [4.201, 4.156, 22.112], [1.724, 2.401, 23.87], [4.533, 5.906, 23.924], [9.783, 2.399, 23.924], [1.724, 5.903, 23.87], [2.81, 0.652, 18.385], [9.239, 5.84, 18.388], [3.09, 9.403, 22.397], [6.973, 9.404, 23.868], [5.678, 7.652, 23.498], [0.427, 4.148, 23.499], [4.201, 0.654, 22.113], [1.673, 7.654, 21.911], [0.426, 7.649, 23.498], [0.238, 9.31, 19.918], [5.536, 5.638, 19.608], [0.429, 0.649, 23.499], [8.341, 9.402, 22.396], [1.219, 6.243, 14.666], [8.026, 5.838, 20.222], [9.453, 0.65, 22.112], [3.962, 2.313, 18.676], [6.923, 7.649, 21.911], [5.779, 3.898, 14.964], [1.724, 9.401, 23.87], [2.747, 9.32, 20.229], [6.975, 5.904, 23.871], [9.287, 2.422, 16.345], [2.786, 5.952, 20.193], [6.81, 4.068, 19.835], [2.787, 2.421, 20.31], [5.539, 2.387, 19.897], [1.348, 7.581, 19.735], [1.363, 4.169, 19.78], [3.09, 5.905, 22.397], [5.676, 0.652, 23.499], [4.532, 9.402, 23.923], [6.971, 2.401, 23.868], [4.0, 9.331, 18.619], [9.25, 9.417, 18.404], [9.784, 5.9, 23.921], [1.673, 4.152, 21.914], [4.114, 9.419, 16.469], [8.34, 2.399, 22.398], [8.34, 5.9, 22.396], [4.53, 2.406, 23.925], [0.22, 5.886, 19.938], [8.683, 9.121, 16.408], [2.745, 7.59, 18.163], [9.451, 4.148, 22.113], [8.076, 2.37, 20.241], [3.09, 2.404, 22.396], [6.923, 0.651, 21.912], [0.011, 0.589, 18.161], [5.675, 4.153, 23.5], [9.323, 2.327, 18.366], [6.921, 4.154, 21.914], [8.613, 6.052, 16.407], [1.673, 0.654, 21.912], [9.452, 7.651, 22.109], [6.613, 7.623, 19.847], [4.386, 6.164, 16.383], [10.468, 7.564, 17.99], [6.717, 0.607, 19.798], [0.291, 2.399, 19.901], [4.202, 7.654, 22.11], [9.783, 9.4, 23.923], [1.314, 0.594, 19.782], [0.077, 4.159, 18.04], [4.0, 5.861, 18.318], [5.482, 9.451, 20.047], [3.546, 4.281, 12.223], [8.049, 4.011, 15.347], [10.164, 4.197, 14.499], [4.668, 5.379, 13.639], [2.242, 9.556, 13.308], [2.832, 4.094, 18.367], [2.928, 7.592, 15.664], [9.455, 6.697, 13.685], [8.323, 0.125, 14.53], [5.316, 7.735, 18.253], [3.459, 7.274, 13.595], [1.24, 1.121, 14.779], [10.109, 7.735, 15.572], [7.578, 6.65, 12.624], [6.727, 7.668, 16.337], [6.483, 6.796, 14.398], [8.002, 0.645, 18.296], [7.956, 4.071, 18.206], [0.993, 2.986, 15.694], [8.026, 9.393, 20.21]]}, "structure_after_r2SCAN": {"cell_angstrom": [10.5, 10.5, 29.0], "elements": "Si Si O O O O Si Si O Si Si Si O O Si O O O O O Si Si Si O Si Si O O Si Si O Si O O O O O Si Si O O O O O O O O O O O Si O Si O O O Si O O O Si O O O O O O O O Si Si O O O O O O O O Hf Hf O Hf Hf O O Hf O O Hf Hf O O O Hf O O O O O O O Hf O O Hf Hf Hf Hf O O Hf Hf O O O Hf Hf O O O O O O Hf O O Hf Hf O O O O Hf O O Hf O O O Hf O Hf O O Gd O Gd O O Gd O Gd O O O Gd Gd Gd O O O Gd O", "tags": "01010001011101111101010101100000111011110001101110110101101000011001101012222211222222211221121212121111111222211221222111212212121221111122111111111111111111111111", "positions_angstrom": [[0.085, 1.847, 6.147], [1.591, 6.766, 9.914], [5.733, 1.923, 8.809], [1.403, 2.769, 10.981], [9.48, 2.924, 5.515], [9.494, 8.159, 6.087], [8.336, 3.964, 6.142], [1.041, 9.572, 14.698], [6.788, 7.422, 5.857], [2.639, 3.849, 10.805], [6.876, 1.465, 9.827], [2.887, 7.988, 12.517], [6.843, 3.628, 5.568], [5.417, 6.094, 11.566], [5.26, 7.593, 10.991], [2.006, 5.23, 10.158], [6.211, 9.76, 15.508], [9.334, 2.456, 11.979], [8.656, 5.58, 6.038], [4.236, 1.134, 16.003], [0.212, 9.227, 6.438], [-0.058, 3.381, 11.256], [4.4, 2.756, 8.414], [7.404, 4.184, 12.932], [8.275, 7.118, 6.518], [9.645, 8.173, 8.854], [10.053, 9.12, 14.247], [4.267, 8.167, 5.075], [3.259, 9.254, 5.826], [3.869, 7.798, 8.194], [1.657, 8.867, 5.714], [5.261, 3.991, 5.829], [7.598, 1.799, 13.787], [6.853, 8.016, 11.051], [1.225, 8.558, 15.99], [4.216, 2.88, 5.204], [4.296, 8.549, 11.911], [4.342, 2.809, 15.867], [4.908, -0.324, 16.298], [3.65, 3.275, 9.697], [1.594, 2.156, 5.598], [10.28, 0.24, 5.951], [2.362, 7.375, 8.622], [4.81, 7.857, 9.482], [8.044, 9.736, 12.498], [8.092, 7.309, 8.139], [8.374, 1.567, 9.208], [4.648, 3.165, 17.498], [6.803, 2.335, 11.193], [3.715, 9.208, 7.396], [7.774, 2.664, 12.446], [8.995, 9.088, 10.008], [5.203, 6.975, 5.754], [4.956, -0.142, 17.979], [8.313, 3.641, 7.723], [2.9, 3.236, 15.34], [7.719, 9.423, 10.988], [0.012, 2.103, 7.748], [0.003, 6.962, 9.528], [4.516, 6.73, 7.194], [3.172, 1.799, 5.875], [5.078, 5.465, 5.129], [3.427, 1.845, 7.486], [0.188, 4.692, 12.216], [9.816, 3.735, 9.8], [3.462, 0.288, 5.318], [4.916, 3.97, 7.441], [1.9, 7.614, 11.28], [6.706, -0.088, 10.211], [9.313, 2.744, 8.616], [-0.032, 5.03, 13.793], [0.502, 9.185, 8.056], [7.501, 6.937, 18.306], [3.721, 3.403, 21.956], [1.244, 1.648, 23.714], [4.053, 5.153, 23.768], [9.303, 1.646, 23.768], [1.244, 5.15, 23.714], [2.422, -0.08, 18.249], [8.816, 5.174, 18.306], [2.61, 8.65, 22.241], [6.493, 8.651, 23.712], [5.198, 6.899, 23.342], [-0.053, 3.395, 23.343], [3.721, -0.099, 21.957], [1.193, 6.9, 21.755], [-0.054, 6.896, 23.342], [-0.156, 8.605, 19.856], [5.106, 4.96, 19.518], [-0.051, -0.104, 23.344], [7.861, 8.649, 22.241], [1.05, 5.687, 14.824], [7.584, 5.09, 20.084], [8.973, -0.103, 21.956], [3.53, 1.624, 18.506], [6.443, 6.896, 21.755], [5.573, 3.351, 15.012], [1.244, 8.648, 23.714], [2.333, 8.572, 20.076], [6.495, 5.151, 23.715], [8.904, 1.641, 16.249], [2.358, 5.157, 20.01], [6.349, 3.358, 19.65], [2.373, 1.685, 20.134], [5.088, 1.705, 19.751], [0.962, 6.858, 19.581], [0.931, 3.462, 19.621], [2.61, 5.152, 22.241], [5.196, -0.101, 23.343], [4.052, 8.649, 23.768], [6.491, 1.648, 23.713], [3.6, 8.614, 18.484], [8.832, 8.72, 18.415], [9.304, 5.147, 23.766], [1.193, 3.399, 21.758], [4.022, 8.792, 16.33], [7.86, 1.646, 22.242], [7.86, 5.147, 22.24], [4.05, 1.652, 23.769], [-0.193, 5.171, 19.813], [8.314, 8.539, 16.412], [2.371, 6.858, 18.013], [8.971, 3.395, 21.957], [7.619, 1.68, 20.103], [2.61, 1.651, 22.241], [6.443, -0.102, 21.756], [-0.415, -0.136, 18.093], [5.195, 3.4, 23.344], [8.9, 1.595, 18.269], [6.44, 3.4, 21.758], [8.33, 5.475, 16.36], [1.193, -0.099, 21.756], [8.971, 6.898, 21.954], [6.158, 6.889, 19.721], [4.195, 5.577, 16.222], [10.061, 6.908, 17.986], [6.264, -0.086, 19.687], [-0.124, 1.688, 19.755], [3.722, 6.901, 21.954], [9.303, 8.646, 23.768], [0.916, -0.123, 19.633], [-0.379, 3.463, 17.914], [3.676, 5.135, 18.1], [5.048, 8.732, 19.918], [3.369, 4.002, 12.193], [7.82, 3.458, 15.41], [9.98, 3.675, 14.555], [4.746, 4.938, 13.463], [2.186, 8.994, 13.607], [2.274, 3.294, 18.094], [2.72, 7.029, 15.469], [9.353, 6.211, 13.732], [8.243, -0.134, 14.628], [4.873, 7.009, 18.168], [3.318, 6.701, 13.408], [1.14, 0.628, 15.025], [9.87, 7.24, 15.64], [7.585, 6.346, 12.493], [6.38, 7.278, 16.225], [6.382, 6.568, 14.228], [7.59, -0.06, 18.237], [7.539, 3.368, 18.036], [0.858, 2.578, 15.869], [7.573, 8.684, 20.12]]}, "run_times": ["melt and quench of 2 cells with the learned potential PET-MAD, 64 runs (164 atoms): 2,354 to 4,982 s each on 4 vCPUs (AMD EPYC, Intel Xeon).", "r²SCAN relaxation in VASP, 128 runs (164 atoms): 1,077 to 14,718 s each on 16 vCPUs (AMD EPYC, Intel Xeon).", "HSE06 single point in VASP, 4 runs (164 atoms): 1,086 to 1,858 s each on 16 vCPUs (AMD EPYC)."]}